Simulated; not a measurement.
{"formula": "SrCoRuO5", "space_group": "C2/c", "property": "electric field gradients and quadrupole couplings", "method": {"name": "r²SCAN+U (U = 2.3 eV on Co)", "program": "dft", "known_error": "In our tests on 74 crystals, none a known magnet or with a U, 83 quadrupole couplings lay typically 10% from the measured ones, but small ones can be far off, and in four salts with nearly degenerate d orbitals Fe's Mössbauer splittings were mostly 1.6 to 3 times too large."}, "notes": ["The gradients are for atoms at rest. Vzz is the tensor's principal value of largest size. A coupling is the size of eQVzz/h, for the isotope's tabulated quadrupole moment Q (Stone, IAEA, INDC(NDS)-0833, 2021). A site's number counts its element's sites in the structure's order.", "The gradients are those of the magnetic state, whose order, uneven filling of the orbitals or slight distortion can give a site a gradient or an asymmetry that the structure's symmetry forbids. Where it makes a site's atoms differ, the largest is given. An NQR line leaves out the hyperfine field of that order, which would split it.", "The remaining notes are on the crystal's structure and ground state.", "r²SCAN+U can choose the wrong magnetic order, or give one to a crystal that really has none."], "caution": "The crystal's structure or ground state is in some doubt; see the notes after the results.", "structure": {"cell": {"a": 6.588, "b": 9.244, "c": 7.278, "beta": 111.84}, "sites": [["Sr", "4e", 0, 0.3326, 0.25], ["Co", "4e", 0, 0.6835, 0.25], ["Ru", "4a", 0, 0, 0], ["O", "4e", 0, 0.0677, 0.25], ["O", "8f", 0.094, 0.1935, 0.598], ["O", "8f", 0.1954, 0.4408, 0.9267]], "relaxed_in": "r²SCAN+U (U = 2.3 eV on Co)", "starting_structure": "a calculated one from the Alexandria database"}, "values": {"sites": {"Sr": {"Vzz_1e21_V_per_m2": 11.5, "asymmetry": 0.11, "isotope": "87Sr", "quadrupole_coupling_size_MHz": 84.9, "highest_NQR_line_MHz": 14.1}, "Co": {"Vzz_1e21_V_per_m2": -13.0, "asymmetry": 0.68, "Vzz_axis": "along a", "isotope": "59Co", "quadrupole_coupling_size_MHz": 132, "highest_NQR_line_MHz": 27.0}, "Ru": {"Vzz_1e21_V_per_m2": -2.8, "asymmetry": 0.27, "isotope": "101Ru", "quadrupole_coupling_size_MHz": 31.2, "highest_NQR_line_MHz": 9.23}, "O1": {"Vzz_1e21_V_per_m2": 9.02, "asymmetry": 0.41, "isotope": "17O", "quadrupole_coupling_size_MHz": 5.58, "highest_NQR_line_MHz": 1.63}, "O2": {"Vzz_1e21_V_per_m2": 6.04, "asymmetry": 0.38, "isotope": "17O", "quadrupole_coupling_size_MHz": 3.74, "highest_NQR_line_MHz": 1.09}, "O3": {"Vzz_1e21_V_per_m2": 6.61, "asymmetry": 0.07, "isotope": "17O", "quadrupole_coupling_size_MHz": 4.09, "highest_NQR_line_MHz": 1.23}}}, "ground_state": {"method": "r²SCAN+U", "program": "dft", "energy_above_hull_meV_per_atom": 37, "magnetic_order": "ferrimagnetic"}, "notes_on_the_results": {"notes": ["By Löwdin's projections, Co's d orbitals hold 7.00 electrons, and dxy + dx²−y² − (dxz + dyz)/2 − dz² is −0.57, with z along the axis of Vzz. These counts move charge from anions to cations, so they compare only between sites with like neighbours, and to about 0.03 electron. A positive imbalance makes Vzz more positive, but uneven p orbitals, which aren't counted, often outweigh it.", "The remaining notes are on the crystal's structure and ground state.", "The electrons with a U may settle in several states, and this is the lowest that a search found in this cell.", "The crystal has moments on Ru, which has no U, and in our tests on such compounds the gap in r²SCAN+U was typically a third of HSE06's.", "The ground state leaves out spin–orbit coupling, which is strong on Ru, and can change or remove the moments, and with them the order and any gap."]}, "run_times": {"this_property": ["r²SCAN+U single point with electric field gradients (16 atoms, 192 k-points, spin-polarised): 42 s on 16 vCPUs (AMD EPYC).", "r²SCAN+U single point (16 atoms, 192 k-points, spin-polarised): 47 s on 16 vCPUs (AMD EPYC).", "Together these used 24 vCPU-minutes."]}}